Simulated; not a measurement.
{"formula": "KTl3Th2Te6", "space_group": "C2/m", "property": "orbital make-up of the electronic states", "method": {"name": "r²SCAN+rVV10, with Löwdin's projections of the states", "program": "our DFT code", "known_error": "In our tests on 61 crystals, our DFT code and VASP agreed within 0.05 eV on a centre and 1 point on a share nine times in ten, but another choice of orbitals often changes a share by 10 to 60% of itself, and typically moves a centre by 0.1 eV, or by 0.3 for an early metal's d and 0.7 for a metal's p."}, "notes": ["Our DFT code projects the states on free atoms' orbitals, made orthogonal by Löwdin's method, and our own script averages over energy, so counts and shares are approximate.", "A shell's centre is the mean energy of the middle 80% of its filled states, over all its element's atoms, and its marks are the means around their 10% and 90% points. Its count includes its share of the bonds, so a formally empty shell has one too.", "The shares of the highest filled and the lowest empty state are means over any states that are degenerate with them. Those within 0.3 eV can differ, since a flatter band nearby can outweigh that state.", "In reality the 5f states of Th are much changed by spin–orbit coupling and by correlation, which are left out, so their figures are only a rough guide.", "The rest of the states lies in shells that aren't named, such as most elements' outer s, or in no orbital, as between the atoms. Most metals' empty p shells aren't projected on, so their neighbours' counts and shares take in part of that weight.", "The d shell of Th is wide enough to take in part of the neighbours' states, so its weight in the filled states can be too high.", "The f shell of Th is empty in the free atom, so its count is mixed in from other states, and its weight in the filled states depends much on the projection.", "r²SCAN puts the empty f levels of Th too low, so their share of the lowest empty states can be too high.", "These states are calculated without spin–orbit coupling, which would split Te 5p, Th 5f, Th 6d and Tl 6p.", "The remaining notes are on the crystal's structure and ground state.", "Without spin–orbit coupling, a narrow gap in r²SCAN+rVV10 of a compound of Sb, Te, Hg or Tl can be too wide as well as too narrow."], "structure": {"cell": {"a": 20.875, "b": 4.595, "c": 9.721, "beta": 105.49}, "sites": [["K", "2a", 0, 0, 0], ["Tl", "2c", 0, 0, 0.5], ["Tl", "4i", 0.3461, 0, 0.1726], ["Th", "4i", 0.3344, 0, 0.6742], ["Te", "4i", 0.1737, 0, 0.5608], ["Te", "4i", 0.1766, 0, 0.1121], ["Te", "4i", 0.4816, 0, 0.7362]], "relaxed_in": "r²SCAN+rVV10", "starting_structure": "a calculated one from the Alexandria database"}, "values": {"filled_shells": {"K 3p": {"electrons_per_atom": 6.0, "centre_eV": -13.64, "lower_mark_eV": -13.7, "upper_mark_eV": -13.6}, "Tl 6s": {"electrons_per_atom": 1.9, "centre_eV": -4.91, "lower_mark_eV": -5.9, "upper_mark_eV": -1.1}, "Tl 6p": {"electrons_per_atom": 1.0, "centre_eV": null, "lower_mark_eV": null, "upper_mark_eV": -1.4}, "Th 6d": {"electrons_per_atom": 2.4, "centre_eV": null, "lower_mark_eV": null, "upper_mark_eV": -1.2}, "Th 5f": {"electrons_per_atom": 0.6, "centre_eV": -1.46, "lower_mark_eV": -4.0, "upper_mark_eV": -0.6}, "Te 5s": {"electrons_per_atom": 1.7, "centre_eV": -10.52, "lower_mark_eV": -11.3, "upper_mark_eV": -9.1}, "Te 5p": {"electrons_per_atom": 4.5, "centre_eV": -2.03, "lower_mark_eV": -3.8, "upper_mark_eV": -0.8}}, "shares_within_0.3_eV_of_the_valence_band_top_percent": {"Te 5p": 61, "Tl 6s": 18, "Th 6d": 10, "Th 5f": 6, "Te 5s": 1, "Tl 6p": 1, "the rest": 3}, "shares_within_0.3_eV_of_the_conduction_band_bottom_percent": {"Th 6d": 63, "Th 5f": 15, "Te 5p": 9, "Tl 6p": 3, "Te 5s": 1, "the rest": 8}, "shares_of_the_highest_filled_state_percent": {"Te 5p": 56, "Tl 6s": 21, "Th 5f": 11, "Th 6d": 8, "Te 5s": 2, "Tl 6p": 1, "the rest": 2}, "shares_of_the_lowest_empty_state_percent": {"Th 6d": 71, "Te 5p": 11, "Th 5f": 4, "Te 5s": 2, "the rest": 11}}, "ground_state": {"method": "r²SCAN+rVV10", "program": "our DFT code", "energy_above_hull_meV_per_atom": 49, "magnetic_order": "none"}, "notes_on_the_results": {"notes": ["Part of Tl 6p lies far down, among the s bands, which pull its lower mark down to −10.6 eV, and can pull its centre too, which comes out at −3.67 eV, so neither is given as a value.", "Part of Th 6d lies far down, among the s bands, which pull its lower mark down to −9.4 eV, and can pull its centre too, which comes out at −2.97 eV, so neither is given as a value.", "Energies are from the valence-band top, and states are counted down to −12 eV, or −17 for K 3p, Tl 6s, Tl 6p, Th 6d, Te 5s and Te 5p. A shell may have gaps between its marks, so its centre is a mean and needn't be a level. Weight in a distant band can pull a mark far out, and the centre too.", "The highest energy at which K 3p holds most of the states is −13.56 eV, and the next band begins 1.85 eV above that."]}, "run_times": {"this_property": ["Our DFT code, r²SCAN+rVV10 single point with density of states (12 atoms, 108 k-points, 1,014-point k-mesh for the density of states): 1.9 min on 16 vCPUs (Intel Xeon)."]}}